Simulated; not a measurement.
{"formula": "AcRuO4Cl", "space_group": "C2/m", "property": "effective masses", "method": {"name": "r²SCAN without spin–orbit coupling or phonons, as the bare bands' conductivity masses, averaged over each edge's carriers at 300 K", "program": "The DFT code and BoltzTraP2 26.3.1"}, "notes": ["A carrier's mass is the harmonic mean over directions.", "The distance to the next band is the least at one k-point, among the states within 0.1 eV of the edge.", "Spin–orbit coupling on its heavy atoms can change the masses markedly.", "The moments are held in their order, which a real crystal may have lost at 300 K. Another order, even of nearly the same energy, can halve or double a heavy mass.", "Values are capped at 50 mₑ. A heavier mass is only rough, and the interpolation's noise can make it far too light.", "The remaining notes are on the crystal's structure and ground state.", "The magnetic orders were compared without spin–orbit coupling, which is strong on Ru, and can change which is lowest.", "r²SCAN can choose the wrong magnetic order, or give one to a crystal that really has none."], "caution": "Some of these results are doubtful; see the notes after them.", "structure": {"cell": {"a": 10.782, "b": 7.66, "c": 7.194, "beta": 103.85}, "sites": [["Ac", "4i", 0.2227, 0, 0.125], ["Ru", "4i", 0.3659, 0, 0.7302], ["Cl", "4i", 0.022, 0, 0.7629], ["O", "4i", 0.2835, 0, 0.4913], ["O", "4i", 0.4696, 0, 0.2383], ["O", "8j", 0.1857, 0.3276, 0.1349]], "relaxed_in": "r²SCAN", "starting_structure": "a calculated one from the Alexandria database"}, "values": {"electron_mass_mₑ": 12, "electron_masses_by_direction_mₑ": {"along c": 4.7, "along b": 25, "normal to the bc plane": "over 50"}, "electron_density_of_states_mass_mₑ": 13, "effective_density_of_conduction_states_at_300_K_per_cm3": 1.1e+21, "distance_to_the_next_conduction_band_of_its_spin_eV": 0.0, "hole_mass_mₑ": 7.9, "hole_masses_by_direction_mₑ": {"along b": 4.1, "along c": 7.5, "normal to the bc plane": "over 50"}, "hole_density_of_states_mass_mₑ": 7.0, "effective_density_of_valence_states_at_300_K_per_cm3": 4.7e+20, "distance_to_the_next_valence_band_of_its_spin_eV": 0.06}, "ground_state": {"method": "r²SCAN", "program": "dft", "energy_above_hull_meV_per_atom": 49, "magnetic_order": "antiferromagnetic"}, "notes_on_the_results": {"notes": ["Electrons: 4.73 mₑ along c, 24.8 along b and 180 normal to the bc plane, with a harmonic mean of 11.7. Their density-of-states mass, with all bands and valleys, is 12.7 mₑ. At the edge's own wavevector, the next band of its spin lies 0.02 eV higher. Among the states within 0.1 eV of the edge, that vertical distance falls to zero.", "Holes: 4.10 mₑ along b, 7.52 along c and 410 normal to the bc plane, with a harmonic mean of 7.91. Their density-of-states mass, with all bands and valleys, is 7.05 mₑ. At the edge's own wavevector, the next band of its spin lies 0.27 eV lower. Among the states within 0.1 eV of the edge, that vertical distance falls to about 0.06 eV.", "The gap of these bands, 1.06 eV, is well under HSE06's, 2.35, so their edges may be other states than the real ones, or have other shapes.", "The magnetic cell is twice as large as the crystal's primitive cell. That folds the bands, so the next band can be the same one, brought from another wavevector.", "The remaining notes are on the crystal's structure and ground state.", "Without a U, the gap in r²SCAN of a compound with moments on an open d shell can be several times too narrow."], "on_the_method": {"known_error": "We have no test on magnets or on bands as narrow as its electrons' and holes', whose masses depend strongly on the functional, and whose real carriers often hop as small polarons."}}, "run_times": {"this_property": ["r²SCAN single point with band energies, 6 runs (28 atoms, 72 k-points, spin-polarised): from 30 s (bands at 32 k-points) to 6.5 min (bands at 320 k-points) on 16 vCPUs, summing to 14 min.", "BoltzTraP2, band interpolation and Boltzmann transport (28 atoms, 16 bands, 270 irreducible k-points): 5 s on 4 vCPUs (Intel Xeon).", "Together these used 3.8 vCPU-hours."]}}